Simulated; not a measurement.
{"formula": "Mg2ScSbO6", "space_group": "R3", "property": "dielectric response", "method": {"name": "r²SCAN perturbation theory, at 0 K", "program": "dft", "known_error": "In our tests against measurements, in r²SCAN, electronic permittivities under 5, in transition metals' compounds, were typically 10% off (4 crystals), and static ones under 20 were 4% off (85, mostly measured at room temperature)."}, "notes": ["The indices and the reflectance, at normal incidence, hold well below the gap and above the vibrations, and the polarisability is by Clausius and Mossotti's relation. A single permittivity is a mean over directions, and the single index and the reflectance follow from the mean electronic permittivity. The principal indices are listed lowest first, and the birefringence is their spread.", "Tensors have x along a and y in the plane of a and b, and a Born tensor is that of the atom at its site's listed position, with a row for each direction of the field. An element's sites are numbered in the structure's order.", "The listed frequencies are harmonic, at Γ and transverse, with each degenerate set given once. Stability away from Γ wasn't calculated.", "The static permittivity is for a cell that keeps its shape, so it leaves out any part from a piezoelectric strain.", "The values leave out spin–orbit coupling.", "The remaining notes are on the crystal's structure and ground state.", "The gap in r²SCAN is typically 20 to 30% too narrow, by our tests."], "structure": {"cell": {"a": 5.205, "c": 14.033}, "sites": [["Mg", "3a", 0, 0, 0], ["Mg", "3a", 0, 0, 0.4952], ["Sc", "3a", 0, 0, 0.2098], ["Sb", "3a", 0, 0, 0.7025], ["O", "9b", 0.0339, 0.3464, 0.7706], ["O", "9b", 0.041, 0.6709, 0.275]], "relaxed_in": "r²SCAN", "starting_structure": "a calculated one from the Alexandria database"}, "values": {"static_permittivity": 12.2, "electronic_permittivity": 3.68, "ionic_permittivity": 8.49, "refractive_index": 1.92, "principal_refractive_indices": [1.909, 1.922, 1.922], "birefringence": 0.013, "reflectance_below_the_gap": 0.099, "electronic_polarisability_Å3_per_formula_unit": 12.4, "static_permittivity_tensor": [[11.5, 0, 0], [0, 11.5, 0], [0, 0, 13.5]], "electronic_permittivity_tensor": [[3.7, 0, 0], [0, 3.7, 0], [0, 0, 3.65]], "born_charges_e": [{"site": "Mg1", "mean": 2.03, "tensor": [[2.12, -0.13, 0], [0.13, 2.12, 0], [0, 0, 1.86]]}, {"site": "Mg2", "mean": 2.08, "tensor": [[2.08, 0.18, 0], [-0.18, 2.08, 0], [0, 0, 2.1]]}, {"site": "Sc", "mean": 3.98, "tensor": [[4.0, -0.54, 0], [0.54, 4.0, 0], [0, 0, 3.96]]}, {"site": "Sb", "mean": 4.79, "tensor": [[4.75, 0.53, 0], [-0.53, 4.75, 0], [0, 0, 4.86]]}, {"site": "O1", "mean": -2.12, "tensor": [[-1.84, 0, 0.14], [-0.01, -2.38, -0.61], [0.17, -0.65, -2.14]]}, {"site": "O2", "mean": -2.18, "tensor": [[-2.39, 0.36, -0.55], [0.39, -2.02, 0.44], [-0.5, 0.54, -2.12]]}], "infrared_active_frequencies_cm-1": [221, 263, 276, 288, 296, 298, 330, 388, 388, 424, 429, 439, 493, 522, 553, 602, 641, 721], "permittivity_that_each_adds": [0.12, 0.69, 0.58, 1.75, 0.68, 0.7, 0.08, 0.71, 0.07, 0.04, 1.39, 0.2, 0.66, 0.14, 0.17, 0.29, 0.24, 0.0], "other_optical_frequencies_cm-1": [], "highest_polar_longitudinal_frequency_cm-1": 762}, "ground_state": {"method": "r²SCAN", "program": "dft", "energy_above_hull_meV_per_atom": 0, "magnetic_order": "none"}, "notes_on_the_results": {"notes": ["Of the 8.49 that the ions add to the mean permittivity, 1.75 comes from the vibration at 288 cm⁻¹ (kinetic energy 52% O, 28% Sc and 13% Sb), 1.39 from that at 429 cm⁻¹ (61% O and 35% Mg) and 0.71 from that at 388 cm⁻¹ (43% Mg, 34% O, 12% Sc and 10% Sb). The lowest vibration that adds 0.1 or more is at 221 cm⁻¹ (48% Mg, 29% Sc and 19% Sb), and adds 0.12. The polar vibrations' mean frequency, weighted by what each adds and taken over inverse squares, is 333 cm⁻¹.", "The lowest optical vibration's kinetic energy is 48% Mg, 29% Sc and 19% Sb, and the highest one's 100% O."]}, "run_times": {"this_property": ["r²SCAN DFPT Γ-point phonons, permittivity and Born charges with their ground state (10 atoms, 98 k-points, further k-points of its own for the field's response): 5 s on one H100 GPU."]}}